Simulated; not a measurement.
{"formula": "MoO3", "space_group": "Pc", "property": "refractive index and optical absorption", "method": {"name": "r²SCAN by independent particles, moved to HSE06's gap, without excitons, local fields, phonons or spin–orbit coupling", "program": "dft", "known_error": "In our tests on 54 crystals with direct gaps over 1.2 eV, it missed the refractive index measured below the gap by 3% on average, while Abbe numbers were about a quarter too high, and absorption near the edge was often only half the measured."}, "notes": ["The onsets share the error of HSE06's gap. In our tests on 25 oxides of early transition metals to which it gave 2 to 4 eV, HSE06 missed the measured gap, mostly an edge of absorption, by 0.4 eV on average, and was usually too wide.", "Coordinates of k are in the reciprocal axes of the conventional cell.", "The remaining notes are on the crystal's structure and ground state.", "The gap in r²SCAN is typically 20 to 30% too narrow, by our tests."], "caution": "The crystal's structure or ground state is in some doubt; see the notes after the results.", "values": {"refractive_index_at_long_wavelengths": 2.34, "electronic_permittivity": 5.49, "refractive_index_at_589_nm": 2.46, "refractive_index_at_589_nm_by_polarisation": {"perpendicular to the bc plane": 2.22, "along c": 2.56, "along b": 2.57}, "birefringence_at_long_wavelengths": 0.308, "birefringence_at_589_nm": 0.356, "abbe_number": 16, "onset_of_direct_absorption_at_1_per_μm_eV": 3.75, "onset_above_band_gap_eV": 0.22, "onset_of_direct_absorption_at_10_per_μm_eV": 4.42, "direct_absorption_at_589_nm_per_μm": 0, "efficiency_of_an_ideal_solar_cell_0.5_μm_thick_by_direct_absorption_percent": 0.5}, "measured": ["Measured on MoO3 (Pnma): electronic permittivity 5.7.", "Measured on MoO3 (Pnma): electronic permittivity 5.31.", "Measured on MoO3 (Pnma): refractive index 2.3."], "structure": {"cell": {"a": 5.341, "b": 5.375, "c": 9.215, "beta": 124.83}, "sites": [["Mo", "2a", 0, 0.2418, 0], ["Mo", "2a", 0.4997, 0.2448, 0.4857], ["O", "2a", 0.2611, 0.4668, 0.4858], ["O", "2a", 0.3242, 0.0316, 0.9849], ["O", "2a", 0.3841, 0.2579, 0.264], ["O", "2a", 0.7641, 0.2426, 0.7688], ["O", "2a", 0.8202, 0.4669, 0.0487], ["O", "2a", 0.8862, 0.0355, 0.5488]], "relaxed_in": "r²SCAN", "starting_structure": "a calculated one from the Materials Project"}, "ground_state": {"method": "r²SCAN", "program": "dft", "energy_above_hull_meV_per_atom": 15, "magnetic_order": "none"}, "notes_on_the_results": {"notes": ["Every transition is moved up by 0.92 eV, which makes the least direct gap 3.61 eV, as in HSE06. The band gap in HSE06 is 3.53 eV, and without phonons nothing is absorbed between the two.", "The transition across r²SCAN's least direct gap, at a point near k = (0, 0, 0.33), is weak: its Kane energy 2|p|²/m is 0.04 eV, as a mean over polarisations. That is summed over the 2 transitions within about 0.03 eV of the lowest. The first transition at that point whose mean Kane energy is 1 eV or more lies 0.81 eV higher.", "Some polarisation reaches 1 per μm at 3.68 eV, and at 3.84 eV all of them do, a spread of 0.16 eV. The first polarisation lies at 8° from c and the last nearly perpendicular to the bc plane, 78° apart.", "Up to 11 eV, the mean ε₂, smoothed, has peaks of 15 at 5.8 eV and 4.8 at 9.1 eV.", "The remaining notes are on the crystal's structure and ground state.", "The crystal's relaxation began in space group P1 with 16 atoms in the primitive cell, and ended within 0.03 Å of the higher symmetry of space group Pc.", "The crystal lies 15 meV per atom above another structure of this formula, one from the Materials Project in space group P2_1/c."]}, "run_times": {"this_property": ["HSE06 single point with band energies (16 atoms, 48 k-points, bands at 9 k-points): 40 s on 16 vCPUs (AMD EPYC).", "r²SCAN single point with independent-particle optics, 2 runs (16 atoms, 72 k-points): 37 s (1 k-point for the optics, 46 empty bands) and 16 min (68 empty bands) on 4 vCPUs (AMD EPYC).", "Together these used 76 vCPU-minutes."]}}